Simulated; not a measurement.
{"formula": "CaIr2GaGe", "space_group": "P4/nmm", "property": "orbital make-up of the electronic states", "method": {"name": "r²SCAN, with Löwdin's projections of the states", "program": "our DFT code", "known_error": "In our tests on 61 crystals, our DFT code and VASP agreed within 0.05 eV on a centre and 1 point on a share nine times in ten, but another choice of orbitals often changes a share by 10 to 60% of itself, and typically moves a centre by 0.1 eV, or by 0.3 for an early metal's d and 0.7 for a metal's p."}, "notes": ["Our DFT code projects the states on free atoms' orbitals, made orthogonal by Löwdin's method, and our own script averages over energy, so counts and shares are approximate.", "A shell's centre is the mean energy of the middle 80% of its filled states, over all its element's atoms, and its marks are the means around their 10% and 90% points. Its count includes its share of the bonds, so a formally empty shell has one too.", "Energies are from the Fermi level, and states are counted down to −12 eV, or −17 for Ga 4s, Ga 4p, Ge 4s and Ge 4p. A shell may have gaps between its marks, so its centre is a mean and needn't be a level. Weight in a distant band can pull a mark far out, and the centre too.", "Densities of states are of both spins, and are converged to about 5%, except beside narrow peaks and in dips. Those at the Fermi level are averaged over about 0.1 eV, so beside a steep edge they take in its tail.", "The rest of the states lies in shells that aren't named, such as most elements' outer s, or in no orbital, as between the atoms. Most metals' empty p shells aren't projected on, so their neighbours' counts and shares take in part of that weight.", "The empty d shell of Ca is projected on for the shares, and not for the counts.", "The d shell of Ca is wide enough to take in part of the neighbours' states, so its weight at the Fermi level can be too high.", "These states are calculated without spin–orbit coupling, which would split Ir 5d."], "structure": {"origin_choice": 2, "cell": {"a": 4.162, "c": 10.345}, "sites": [["Ca", "2c", 0.25, 0.25, 0.2482], ["Ir", "2a", 0.75, 0.25, 0], ["Ir", "2c", 0.25, 0.25, 0.6369], ["Ga", "2b", 0.75, 0.25, 0.5], ["Ge", "2c", 0.25, 0.25, 0.8724]], "relaxed_in": "r²SCAN", "starting_structure": "a calculated one from the Open Quantum Materials Database"}, "values": {"filled_shells": {"Ir 5d": {"electrons_per_atom": 8.2, "centre_eV": -2.88, "lower_mark_eV": -5.2, "upper_mark_eV": -1.4}, "Ga 4s": {"electrons_per_atom": 1.2, "centre_eV": -7.04, "lower_mark_eV": -9.5, "upper_mark_eV": -2.6}, "Ga 4p": {"electrons_per_atom": 2.2, "centre_eV": -3.89, "lower_mark_eV": -7.8, "upper_mark_eV": -0.8}, "Ge 4s": {"electrons_per_atom": 1.4, "centre_eV": -9.77, "lower_mark_eV": -11.0, "upper_mark_eV": -4.5}, "Ge 4p": {"electrons_per_atom": 3.0, "centre_eV": -4.23, "lower_mark_eV": -6.1, "upper_mark_eV": -1.4}}, "states_at_the_fermi_level_per_eV_per_atom": 0.35, "mean_states_per_eV_per_atom_in_ranges_from_the_fermi_level": {"−1.5 to 0 eV": 0.43, "−0.3 to 0 eV": 0.32, "0 to 0.3 eV": 0.37, "0 to 1.5 eV": 0.43}, "shares_at_the_fermi_level_percent": {"Ir 5d": 38, "Ga 4p": 18, "Ca 3d": 14, "Ge 4p": 12, "Ga 4s": 3, "Ge 4s": 3, "the rest": 11}, "states_at_the_fermi_level_per_eV_per_atom_of_its_element": {"Ca 3d": 0.25, "Ir 5d": 0.33, "Ga 4s": 0.059, "Ga 4p": 0.32, "Ge 4s": 0.055, "Ge 4p": 0.2}}, "ground_state": {"method": "r²SCAN", "program": "our DFT code", "energy_above_hull_meV_per_atom": 0, "magnetic_order": "none"}, "notes_on_the_results": {"notes": ["Within 1.5 eV of the Fermi level the density of states, per eV and atom and averaged over about 0.1 eV, is highest (0.81) at −1.40 eV. Within 1.5 eV of the Fermi level it is lowest (0.31) at −0.65 eV."]}, "run_times": {"this_property": ["Our DFT code, r²SCAN single point with density of states, 2 runs (10 atoms, 324 k-points, 1,792-point k-mesh for the density of states): 16 to 21 s each on 16 vCPUs (AMD EPYC).", "Of these, the runs added for the analysis of the shells (methods run: r²SCAN) used 4.3 vCPU-minutes.", "Of these, the runs added for the analysis of the Fermi level (methods run: r²SCAN) used 5.6 vCPU-minutes.", "A calculation may also rest on runs that weren't added for it."]}}